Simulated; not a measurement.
{"fragment": "CHOH", "formula": "CH2O", "covered_by": "Br*, 6 in the cell, or 5.3 a nm²", "face": "Mo(110)", "about": "Part of a network of reactions for the thermal atomic layer deposition of Mo on itself. The slab was cut from the crystal at rev-vdW-DF2's lattice (a = 3.149 Å), and is 6.7 Å thick, with its lowest 50% of atoms held. In rev-vdW-DF2's tests of this slab with Cl, CO and an adatom, a finer k-mesh than the energies' moved an energy of adsorption by up to 0.03 eV (1.5%), a wider cell (where the site was the same) by 0.02 eV (0.8%), and more held layers by 0.02 eV (0.9%), where the percentages are of those energies' mean size. ", "method": "Plane-wave PAW DFT in our DFT code. rev-vdW-DF2 made the structures and vibrations, from starts that learned potentials proposed, and r²SCAN+rVV10, optB88-vdW and RPBE are single points on those structures. optB88-vdW is close kin to rev-vdW-DF2, so their agreement shows little. RPBE has no dispersion, so it binds large fragments too weakly, to the slab and to each other. A star marks what is adsorbed. Energies are electronic, with no zero-point energy unless they say so. PET-MAD ran with D3 dispersion. The slab is Mo64, with its lowest 32 atoms held, in a cell of 1.12 nm² by 22.5 Å, with a dipole correction. Its k-mesh is 2×2 shifted for structures and 3×3 for energies, which are extrapolated from a Gaussian smearing of 0.2 eV. Each energy had a search for lower electronic states. rev-vdW-DF2's also tested for a magnet, and the other methods have spin only where it found one. In a bond or a structure the slab's atoms are marked (s) and the layer's (l), and z is from the slab's highest atom under the layer alone. Atoms count as bonded within 1.22 times the sum of their covalent radii plus 0.1 Å, and hollows of different stacking aren't told apart. Wavenumbers are with the slab held still, so by the reduced mass the stretch of a bond to one of its atoms is too low, by up to about half where that atom is much the lighter. The layer is held still too, so the stretch of a heavy atom's bond to one of its light atoms can be several times too low. The layer's copies are spectators, and whatever the equation names is added to them. Every structure has that same count, which stay whole on the slab but are arranged anew, and its energy is taken against the layer alone, as its own search arranged it, which needn't be the lowest way. What is added can squeeze the spectators into the rest of a small cell, which can cost more than on a wide face at this coverage. Only a metal atom that is added, bare or in a complex, may bond to spectators, and not if one of its ligands is their like. Any other bond to one counts as another species, and so as another step. Whether such a layer would form, or last at a process's temperature, isn't tested here.", "the_layer_alone_in_rev-vdW-DF2": {"copies_by_their_bonds": {"Br to 3 Mo": 6}}, "known_errors": ["Against 9 binding energies of H, O and small molecules on Ru, Rh and Ir, derived from measurements, the mean absolute error was 0.33 eV (29% of the mean size) in rev-vdW-DF2, 0.49 (43%) in r²SCAN+rVV10, 0.33 (29%) in optB88-vdW and 0.29 (25%) in RPBE. In rev-vdW-DF2, all of them were too strong. RPBE's error is mostly that of NH₃ and two alkanes, which it binds too weakly or not at all. In rev-vdW-DF2, 7 differences between them of over 0.2 eV (0.61 on average) were 25% off, and 100% had the right sign. So rev-vdW-DF2 missed our pass mark (0.2 eV and 25%, with differences under 50% off and 85% right in sign). Trends between faces are barely tested. No measured case had a halogen, a precursor or a large ligand, or was on Mo or a compound.", "That check is of clean faces. Among spectators only two values were checked, water's binding among O on Ru and CO's barrier to burning among O on Rh (with 0.44 of a layer, against the measured 0.5), and the mean absolute error was 0.18 eV (20% of the mean size) in rev-vdW-DF2, 0.33 (37%) in r²SCAN+rVV10, 0.18 (21%) in optB88-vdW and 0.27 (30%) in RPBE. These are too few for a pass.", "A lower arrangement may exist. A fragment that is no step's reactant has seldom had such a start.", "Of 161 random states and tops on covered faces, a search twice as long from another seed found one lower by over 0.1 eV for 29 (18%), by 1.12 eV at most, and only a higher one for 25. It found one for 1 of the 2 that had none.", "In 14 random cases with no spin in the narrower cells, VASP's r²SCAN+rVV10 gave the saddles' heights over their two ends within 0.008 eV of this program's on average (1.0% of their mean size), and 0.04 eV at worst."], "search": "The learned potential PET-MAD relaxed 72 starts, and then 48 changes to the lowest. Some were set aside, as it broke up (1 start). Another learned potential relaxed the lowest again. DFT relaxed 5 of the proposed structures.", "reaction": "CH4(g) + H2O(g) → CHOH* + 2 H2(g)", "its_energy_eV": {"covered": {"rev-vdW-DF2": 1.53, "r²SCAN+rVV10": 1.59, "optB88-vdW": 1.56, "RPBE": 2.38, "range": "0.85 eV, 48% of their mean size (0.06 eV without RPBE)", "signs": "agree"}, "clean": {"rev-vdW-DF2": 0.97, "r²SCAN+rVV10": 1.02, "optB88-vdW": 0.99, "RPBE": 1.75}}, "rise_from_the_clean_face_eV": {"rev-vdW-DF2": 0.56, "r²SCAN+rVV10": 0.56, "optB88-vdW": 0.57, "RPBE": 0.63, "range": "0.07 eV, 12% of their mean size (0.01 eV without RPBE)", "signs": "agree"}, "in_rev-vdW-DF2": {"bonded": "C to 3 Mo; H to 1 Mo", "bonded_on_the_clean_face": "C to 3 Mo; H to 1 Mo; O to 1 Mo", "bonds_to_the_slab_Å": {"C1–Mo(s)": [2.19, 2.23, 2.36], "H2–Mo(s)": [1.85]}, "own_bonds_Å": {"C1–H2": 1.21, "C1–O3": 1.39, "O3–H4": 0.98}, "bader_charge_e": -0.65, "bader_charges_e": {"C1": -0.12, "H2": -0.05, "O3": -1.04, "H4": 0.56}, "work_function_eV": {"the_layer_alone": 4.43, "with_it": 4.48}, "wavenumbers_cm-1": "102 182 276 290 309 423 557 1026 1217 1779 1891 3577", "to_the_nearest_spectators_Å": ["H4–Br(l) 2.71", "H4–Br(l) 2.81", "H2–Br(l) 2.90"], "structure_Å": "C1 0.00 0.00 1.51; H2 -0.28 -1.16 1.65; O3 0.09 0.23 2.87; H4 0.38 1.16 3.01; Mo(s) -1.53 1.19 0.17; Mo(s) -0.71 -1.33 -0.14; Mo(s) 1.12 1.12 0.00; Br(l) 2.70 2.18 2.05; Br(l) -1.28 3.24 2.12; Br(l) 1.82 -3.13 2.05"}, "doubts": ["Some of these results are doubtful; see the notes after them."], "notes_on_the_results": {"doubts": ["In rev-vdW-DF2 1 of 5 starts of CHOH* didn't stay as they were. The lowest of those became COH* + H*, 0.66 eV below the given state, which may be short-lived.", "In rev-vdW-DF2 1 of 5 starts of CHOH* on the clean face didn't stay as they were. The lowest of those became COH* + H*, 0.67 eV below the given state, which may be short-lived."]}, "run_times": ["a search for a fragment's layers with the learned potential PET-MAD (78 atoms): 1,186 s on 16 vCPUs (AMD EPYC).", "anneals by molecular dynamics, and relaxations with a learned potential, and not DFT (70 atoms): 137 s on one shared H100.", "relaxations with a learned potential, and not DFT, 2 runs (70 to 74 atoms): 1 to 3 s each on one shared H100.", "rev-vdW-DF2 relaxation of a slab in our DFT code, 10 runs (70 to 74 atoms): 35 to 277 s each on 16 vCPUs (AMD EPYC, Intel Xeon).", "rev-vdW-DF2 single point on a slab in our DFT code, with a search for lower electronic states, 3 runs (70 to 74 atoms): 38 to 283 s each on 16 vCPUs (AMD EPYC).", "a search for a fragment's poses with the learned potential PET-MAD (68 atoms): 107 s on 16 vCPUs (AMD EPYC).", "a search for a fragment's poses among spectators with the learned potential PET-MAD (74 atoms): 311 s on 16 vCPUs (AMD EPYC).", "r²SCAN+rVV10 single point on a slab in our DFT code, with a search for lower electronic states, 2 runs (70 to 74 atoms): 92 to 403 s each on 16 vCPUs (AMD EPYC, Intel Xeon).", "optB88-vdW single point on a slab in our DFT code, with a search for lower electronic states, 2 runs (70 to 74 atoms): 28 to 54 s each on 16 vCPUs (AMD EPYC).", "RPBE single point on a slab in our DFT code, with a search for lower electronic states, 2 runs (70 to 74 atoms): 28 to 44 s each on 16 vCPUs (AMD EPYC).", "rev-vdW-DF2 force constants of an adsorbate by finite differences in our DFT code (74 atoms): 2,113 s on 16 vCPUs (Intel Xeon)."]}